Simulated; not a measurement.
{"formula": "Tb3CuSnS7", "space_group": "P6_3", "property": "point defect", "of": {"defect": "Sn on Tb's site"}, "method": {"name": "r²SCAN supercell at one k-point, searched from several starting structures in PBEsol, corrected for its size, and set against HSE06's band edges", "program": "VASP 6.6.1, with our DFT code for the band edges and the permittivity, and pydefect 0.10.1 for the correction"}, "notes": ["Charges from +1 to −1 were calculated, in a supercell of 48 atoms whose images lie 9.8 Å apart. There, at one mean-value k-point, away from Γ, VASP relaxed eleven defect structures with PBEsol, and then, with r²SCAN, the best at each charge that the defect held. A relaxation stops, often at its first step in the second functional, once it is predicted to gain under 4 meV more in the first or 8 meV in the second, and that gain is counted. One that runs out of steps may have up to 50 meV left. The size correction (after Kumagai and Oba) uses a static permittivity of 14.5 to 15.6 by axis.", "The remaining notes are on the crystal's structure and ground state.", "Tb is calculated as trivalent, with its 4f electrons held in the core, so their moment and levels are left out. Its PAW file is pslibrary's, regenerated with an added f projector that was set by agreement with VASP.", "r²SCAN puts Cu's and Ag's filled d levels too high, so such a compound's gap is typically 0.6 to 1.1 eV too narrow, and can close.", "The ground state's values with spin–orbit coupling are our DFT code's without it, plus the changes that VASP finds in r²SCAN, since our DFT code can't add it with our PAW files that hold 4f electrons in the core."], "caution": "Some of these results are doubtful; see the notes after them.", "values": {"host_band_gap_eV": 2.56, "stable_charges": [1, 0, -1], "transition_levels": [{"charges": "+1/0", "above_valence_band_eV": 0.72, "below_conduction_band_eV": 1.84}, {"charges": "0/-1", "above_valence_band_eV": 0.78, "below_conduction_band_eV": 1.79}], "formation_energy_with_fermi_level_at_valence_band_top_eV": {"+1": 0.35, "0": 1.07, "-1": 1.85}, "formation_energy_with_fermi_level_in_mid_gap_eV": 0.57, "growth_for_these_energies": {"favours_the_defect": "most", "chemical_potentials_from_elements_at_0_K_eV": {"Sn": -0.48, "Tb": -5.28}, "in_equilibrium_with": ["solid Sn₂S₃ from the Materials Project", "solid Tb₂S₃ from the Materials Project"]}, "unpaired_electrons_outside_4f_shells": {"+1": 0, "0": 1, "-1": 0}, "capture_of_a_carrier": {"charge_before": 0, "captures": "electron", "zero_phonon_line_eV": 1.79, "relaxation_energy_eV": 0.36, "mean_phonon_energy_meV": 27, "huang_rhys_factor": 13.1, "classical_barrier_to_nonradiative_capture_eV": 1.43, "emission_peak_if_radiative_eV": 1.43, "emission_width_at_300_K_eV": 0.33}}, "structure": {"cell": {"a": 9.756, "c": 6.251}, "sites": [["Tb", "6c", 0.1522, 0.3601, 0], ["Cu", "2a", 0, 0, 0.1122], ["Sn", "2b", "1/3", "2/3", 0.4342], ["S", "2b", "1/3", "2/3", 0.815], ["S", "6c", 0.0829, 0.5615, 0.2555], ["S", "6c", 0.1152, 0.2604, 0.5802]], "relaxed_in": "r²SCAN", "starting_structure": "a calculated one from the Materials Project"}, "ground_state": {"method": "r²SCAN", "program": "our DFT code", "energy_above_hull_meV_per_atom": 1, "magnetic_order_without_4f_moments": "none"}, "notes_on_the_results": {"notes": ["Aligned by the mean electrostatic potential, HSE06's valence-band top lies 0.52 eV below r²SCAN's, and its conduction-band bottom 0.17 eV above r²SCAN's, whose gap is 1.88 eV with the supercell's settings. These values leave out spin–orbit coupling, which hardly changes the ground state's gap. The 4f electrons of Tb are held in the core, so any band edge, level or trapping that they would bring is left out. Unless it is said below, a deep level stays put while those edges move, so its depth changes by that edge's shift.", "At a charge of +1, it has 7 S at 2.57 to 3.17 Å, where Tb had 7 S at 2.73 to 3.15 Å and 1 Cu at 3.13 Å (of which 1 Cu is now 3.35 Å away). At a charge of 0, with one unpaired electron and 46% of the atoms' spin on one Sn and two S, it has 7 S at 2.68 to 3.06 Å and 1 Cu at 3.24 Å, where Tb had 7 S at 2.73 to 3.15 Å and 1 Cu at 3.13 Å. At a charge of −1, it has 7 S at 2.80 to 3.16 Å and 1 Cu at 3.15 Å, where Tb had 7 S at 2.73 to 3.15 Å and 1 Cu at 3.13 Å.", "These energies put the crystal 1 meV per atom above its competing phases of other formulas, which is within the functional's error, so it is taken as level with them, which narrows the chemical potentials' range or fixes them.", "At a charge of 0 the defect can capture an electron from the conduction-band bottom, which frees 1.79 eV. The atoms then move, by 2.6 amu^½ Å in mass-weighted distance, and give 0.36 eV to phonons, so the emission peaks at 1.43 eV. Of that relaxation, 0.13 eV is the correction for the cell's size, mostly for the ions' polarisation beyond it. The motion and its forces are only those within the cell. By the forces that set off that motion, the phonons' mean energy is 27 meV, and so the Huang–Rhys factor is 13. That makes the band 0.23 eV wide at half its height in the cold, and 0.33 eV at 300 K. The two states' parabolas cross 1.4 eV up, which is the classical barrier to capture without light. Any error in HSE06's gap passes into these energies. Stiff modes rule the phonons' mean energy, so the Huang–Rhys factor is a lower bound. The electron is taken from its band's edge, though by this method it first traps itself in this crystal, by perhaps 0.28 eV, which would lower the zero-phonon line by as much. In our tests in GaN, this method's emission peaks were 0.15 to 0.9 eV too low.", "With the Fermi level less than 0.71 eV below the conduction-band bottom its energy is below zero, so it would form until it had pushed the Fermi level back.", "The charge 0 is stable by only 0.03 eV, which is within this method's error, so it may not be stable at all. Only the nearest neighbours are listed, so longer bonds may be left out. HSE06 often makes so wide a gap too narrow, by a few tenths of an eV or, in the widest, by over 2 eV, so levels may lie further from one edge or both than is given, and one just inside the true gap may be missed. The edges' error also passes into the formation energies of charged states, and of those with a shallow or localised carrier."], "on_the_method": {"known_error": "This sort of defect wasn't checked systematically, but donors' levels deeper than 0.1 eV were 0.4 eV from measured ones on average, and anion vacancies' 0.6 eV; formation energies were 0.5 eV off for Schottky and Frenkel pairs, nearly all in halides, and a like calculation of neutral oxygen vacancies was 0.8 eV off."}}, "run_times": {"this_property": ["Our DFT code, r²SCAN single point (24 atoms, 36 k-points): 23 s on 4 vCPUs (AMD EPYC).", "Our DFT code, HSE06 single point with band energies (24 atoms, 36 k-points, bands at 1 k-point): 4.8 min on 16 vCPUs (AMD EPYC).", "Our DFT code, r²SCAN single point with band energies (24 atoms, 45 k-points, bands at 4 k-points): 35 s on 4 vCPUs (AMD EPYC).", "Our DFT code, r²SCAN DFPT Γ-point phonons, permittivity and Born charges with their ground state (24 atoms, 45 k-points, 288-point k-mesh for the field's response in a reduced basis): 32 min on 16 vCPUs (AMD EPYC).", "pydefect, finite-size charge corrections, 22 runs: 2 to 3 s each on 4 vCPUs (Intel Xeon), summing to 45 s.", "Its runs, timed or not, include those on the perfect crystal, and any on an element, but not those behind its hull of competing phases."]}}